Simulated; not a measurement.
{"material": "Pnma Nb₂C(100) on Pm-3m SmRh(100)", "family": "joints between two conductors", "design": {"substrate": "SmRh", "film": "Nb2C", "fit": 1}, "method": "One abrupt interface between two stoichiometric slabs in vacuum, at 0 K, with the film strained to the substrate. Indices are on the axes of each space group's standard setting. Each crystal was relaxed beforehand in r²SCAN+rVV10 in VASP. The learned potential PET-MAD ranked its faces and endings, and with D3 chose the arrangement, and but for magnetic metals and some other magnets set the film's thinning and inner displacements and each slab's far face, which DFT holds as they are. r²SCAN+rVV10 in our DFT code (PAW, 480 eV, dipole correction) relaxed up to 6 Å on each side of the interface, and the same atoms of each slab alone, for up to three pairs of endings. The values are those of the pair with the highest work of separation less the cost of its two cuts, which is the potential's less what the bare slabs gain in DFT.", "check_against_measurements": {"summary": "The works were compared with published values for 30 pairs. The 6 pairs of solid elements, whose values rest on estimated surface energies, were 0.27 J/m² off (root mean square), but the 24 of a metal on a carbide, nitride or boride, mostly measured as liquid drops and then raised by 28% (the median by which the solid metals' calculated surface energies exceed their liquids' measured surface tensions), were 1.3 J/m² too high on average, and their differences hardly beat predicting none (1.15 against 1.26 J/m²). The work functions of 41 faces, nearly all of elements, were 0.31 eV off, and 0.11 eV too low on average. Works between other compounds, and the distance, are unchecked. About a fifth of the library was added after this comparison: most of its magnets, ordered alloys and semimetals, every crystal of over 24 atoms, and those with Pr, Nd or a noble gas.", "properties": {"work of separation": {"bar": "missed, with an error in a change of 1.18 J/m², against a bar of 0.45 and 1.44 for predicting no change", "least_change_taken_as_resolved": "1.45 J/m²"}, "contact potential": {"bar": "missed, with an error in a change of 0.41 eV, against a bar of 0.30 and 0.82 for predicting no change", "least_change_taken_as_resolved": "0.45 eV"}}}, "known_limit": "Where our DFT code holds a lanthanide's 4f shell in the core, it uses pslibrary's PAW files with an added f projector. That projector was set by agreement with VASP, so a repeat in VASP isn't wholly independent.", "warnings": ["The 4f electrons of Sm are held in the core, as for a trivalent atom, by pslibrary's PAW files with an added f projector that was set by agreement with VASP.", "Nothing tests how far the two crystals would react in time, or whether this interface could be grown. Other faces, endings or oxygen contents can give very different values."], "caution": "Some of these results are doubtful; see the notes after them.", "substrate": {"formula": "SmRh", "space_group": "Pm-3m", "lattice_lengths_A": [3.468, 3.468, 3.468], "face": "(100)", "cells_in_the_ending": 1, "outer_planes_before_relaxing": "Rh, Sm at 1.7 Å", "on_the_relaxed_bare_face": "each element's outermost atom lies at a depth of 0.0 Å for Rh and 1.2 Å for Sm", "bare_work_function_eV": 4.19}, "film": {"formula": "Nb2C", "space_group": "Pnma", "lattice_lengths_A": [10.951, 3.088, 4.964], "face": "(100)", "cells_in_the_ending": 1, "outer_planes_before_relaxing": "Nb, C at 0.9 Å, Nb at 1.7 Å, Nb at 2.7 Å", "on_the_relaxed_bare_face": "each element's outermost atom lies at a depth of 0.0 Å for Nb and 0.6 Å for C", "note": "The lattice lengths are the unstrained crystal's, and the bare levels the strained film's.", "bare_work_function_eV": 3.56}, "fit": "5 cells of Nb₂C(100) on 6 of SmRh(100), with [001] along [011], in 72.2 Å² and 138 atoms; the film is strained by −1.2% and −4.7% in the plane and +2.1% along its normal", "values": {"work_of_separation_J_per_m2": 4.79, "shortest_distance_across_A": 2.09, "contact_potential_eV": -0.62}, "standard_errors": {}, "definitions": {"work_of_separation_J_per_m2": "The energy to part the interface into two relaxed slabs, with the film still strained.", "shortest_distance_across_A": "The shortest distance between an atom of the substrate and one of the film.", "contact_potential_eV": "The film's work function less the substrate's, on the bare faces that join."}, "search": ["the learned potential PET-MAD, with D3's dispersion, relaxed 32 placings of 4 pairs of endings, and has a work of separation of 4.46 J/m² for this one", "SmRh ends, before relaxing and in one cell of its face, in Rh, Sm at 1.7 Å", "Nb₂C ends, before relaxing and in one cell of its face, in Nb, C at 0.9 Å, Nb at 1.7 Å, Nb at 2.7 Å", "the potential has no spin, and was given Y in place of Sm"], "other_endings": ["in the same DFT with Nb₂C ending in another arrangement of the same planes, which ranks 0.38 J/m² behind: contact potential −0.56 eV and work of separation 4.27 J/m², with a bare work function of 3.63 eV for Nb₂C and C–Rh nearest across (its joined cell's furthest atom, of Rh, moved 1.37 Å; less sure, for a rearranged joined cell and the start of a reaction or of mixing)"], "bonding": "shortest distance across 2.09 Å (C–Rh, the film's atom first); contacts within 1.17 times their covalent radii and 0.7 Å of both atoms' shortest: C–Rh 6.9 per nm² at 2.09–2.14 Å, Nb–Rh 23.6 per nm² at 2.66–2.81 Å", "structure": {"cell_A": [[3.468, 3.468, 0.0], [-10.404, 10.404, 0.0], [0.0, 0.0, 43.2]], "symbols": "Sm Rh Sm Rh Sm Rh Sm Rh Sm Rh Sm Rh Sm Rh Sm Rh Sm Rh Sm Rh Sm Rh Sm Rh Sm Rh Sm Rh Sm Rh Sm Rh Sm Rh Sm Rh Sm Rh Sm Rh Sm Rh Sm Rh Sm Rh Sm Rh Nb C Nb Nb C Nb Nb C Nb Nb C Nb Nb C Nb Nb C Nb Nb C Nb Nb C Nb Nb C Nb Nb C Nb Nb C Nb Nb C Nb Nb C Nb Nb C Nb Nb C Nb Nb C Nb Nb C Nb Nb C Nb Nb C Nb Nb C Nb Nb C Nb Nb C Nb Nb C Nb Nb C Nb Nb C Nb Nb C Nb Nb C Nb Nb C Nb Nb C Nb Nb C Nb", "substrate_atoms": 48, "positions_from_the_learned_potential_A": [[-6.93, 6.94, 7.29], [-5.2, 8.67, 8.81], [-6.93, 6.94, 10.59], [-5.2, 8.67, 12.21], [-6.94, 6.94, 13.95], [-5.14, 8.63, 15.59], [-6.83, 6.86, 17.38], [-4.66, 10.0, 19.76], [-6.93, 10.41, 7.29], [-5.2, 12.14, 8.81], [-6.93, 10.41, 10.59], [-5.2, 12.14, 12.21], [-6.94, 10.4, 13.95], [-8.58, 8.62, 15.59], [-6.71, 10.35, 17.3], [-6.63, 12.1, 19.8], [-3.47, 3.47, 7.29], [-1.74, 5.2, 8.81], [-3.46, 3.47, 10.59], [-1.73, 5.2, 12.21], [-0.0, 6.94, 13.95], [-1.78, 5.27, 15.6], [-3.55, 3.58, 17.39], [-0.42, 5.76, 19.77], [-3.47, 6.94, 7.29], [-1.74, 8.67, 8.81], [-3.46, 6.94, 10.59], [-1.73, 8.67, 12.21], [-3.47, 6.94, 13.95], [-1.76, 8.65, 15.61], [-3.49, 6.92, 17.32], [-2.39, 8.02, 19.61], [-10.4, 10.41, 7.29], [1.73, 1.73, 8.81], [-10.4, 10.41, 10.59], [1.73, 1.73, 12.21], [0.0, 0.0, 13.95], [1.72, 1.72, 15.44], [0.01, 0.03, 17.28], [1.74, 1.74, 18.09], [0.0, 3.47, 7.29], [1.73, 5.2, 8.81], [0.0, 3.47, 10.59], [1.73, 5.2, 12.21], [-0.0, 3.47, 13.95], [-1.8, 1.82, 15.6], [-0.06, 3.69, 17.31], [1.69, 3.79, 19.8], [-0.41, 5.87, 35.91], [-4.01, 4.35, 35.27], [-2.07, 4.21, 34.39], [-1.37, 6.99, 33.29], [-2.87, 3.42, 32.48], [-3.01, 5.35, 31.59], [-0.24, 6.05, 30.54], [-2.18, 6.19, 29.65], [-2.04, 4.24, 28.79], [-1.35, 6.99, 27.75], [-1.21, 5.04, 26.89], [-3.15, 5.18, 26.0], [-0.39, 5.88, 24.96], [-3.99, 4.35, 24.05], [-2.04, 4.22, 23.21], [-1.35, 7.02, 22.15], [-2.88, 3.39, 21.3], [-3.02, 5.31, 20.37], [-2.49, 7.95, 35.91], [-6.09, 6.43, 35.27], [-4.15, 6.29, 34.39], [-3.45, 9.07, 33.29], [-4.95, 5.5, 32.48], [-5.09, 7.43, 31.59], [-2.32, 8.13, 30.54], [-4.26, 8.27, 29.65], [-4.12, 6.32, 28.79], [-3.43, 9.08, 27.75], [-3.29, 7.12, 26.89], [-5.23, 7.26, 26.0], [-2.45, 7.96, 24.96], [-6.06, 6.43, 24.05], [-4.1, 6.31, 23.22], [-3.4, 9.06, 22.15], [-4.9, 5.52, 21.32], [-5.11, 7.4, 20.36], [-4.57, 10.03, 35.91], [-8.17, 8.51, 35.27], [-6.23, 8.37, 34.39], [-5.53, 11.15, 33.29], [-7.03, 7.58, 32.48], [-7.17, 9.51, 31.59], [-4.4, 10.21, 30.54], [-6.34, 10.35, 29.65], [-6.2, 8.4, 28.79], [-5.51, 11.16, 27.75], [-5.38, 9.2, 26.89], [-7.31, 9.34, 26.0], [-4.53, 10.02, 24.96], [-8.14, 8.5, 24.07], [-6.19, 8.37, 23.21], [-5.51, 11.13, 22.22], [-7.02, 7.54, 21.3], [-7.25, 9.43, 20.43], [-6.65, 12.12, 35.91], [0.15, 0.19, 35.27], [-8.31, 10.45, 34.39], [2.79, 2.83, 33.29], [-9.11, 9.66, 32.48], [1.15, 1.19, 31.59], [-6.48, 12.29, 30.54], [1.99, 2.02, 29.65], [-8.28, 10.48, 28.79], [2.81, 2.83, 27.75], [-7.46, 11.28, 26.89], [1.01, 1.02, 26.0], [-6.61, 12.11, 24.98], [0.17, 0.18, 24.09], [-8.28, 10.45, 23.25], [2.8, 2.81, 22.24], [-9.11, 9.62, 21.39], [1.11, 1.13, 20.5], [1.68, 3.79, 35.91], [-1.93, 2.27, 35.27], [0.01, 2.13, 34.39], [0.71, 4.91, 33.29], [-0.79, 1.34, 32.48], [-0.93, 3.27, 31.59], [1.84, 3.96, 30.54], [-0.1, 4.11, 29.65], [0.04, 2.15, 28.79], [0.73, 4.91, 27.75], [0.87, 2.96, 26.89], [-1.07, 3.1, 26.0], [1.7, 3.8, 24.98], [-1.92, 2.27, 24.07], [0.04, 2.14, 23.25], [0.71, 4.9, 22.22], [-0.8, 1.3, 21.39], [-0.98, 3.17, 20.43]], "relaxed_positions_A": [[-6.93, 6.94, 7.29], [-5.2, 8.67, 8.81], [-6.93, 6.94, 10.59], [-5.2, 8.67, 12.21], [-6.94, 6.94, 13.95], [-5.12, 8.63, 15.63], [-6.81, 6.89, 17.49], [-4.68, 9.94, 19.96], [-6.93, 10.41, 7.29], [-5.2, 12.14, 8.81], [-6.93, 10.41, 10.59], [-5.2, 12.14, 12.21], [-6.94, 10.4, 13.95], [-8.56, 8.62, 15.64], [-6.69, 10.37, 17.36], [-6.71, 12.07, 19.99], [-3.47, 3.47, 7.29], [-1.74, 5.2, 8.81], [-3.46, 3.47, 10.59], [-1.73, 5.2, 12.21], [0.0, 6.94, 13.95], [-1.78, 5.28, 15.63], [-3.52, 3.6, 17.49], [-0.48, 5.73, 19.96], [-3.47, 6.94, 7.29], [-1.74, 8.67, 8.81], [-3.46, 6.94, 10.59], [-1.73, 8.67, 12.21], [-3.47, 6.94, 13.95], [-1.72, 8.68, 15.63], [-3.44, 6.96, 17.35], [-2.47, 7.94, 19.88], [-10.4, 10.41, 7.29], [1.73, 1.73, 8.81], [-10.4, 10.41, 10.59], [1.73, 1.73, 12.21], [0.0, 0.0, 13.95], [1.73, 1.73, 15.41], [0.04, 0.05, 17.35], [1.77, 1.77, 18.13], [0.0, 3.47, 7.29], [1.73, 5.2, 8.81], [0.0, 3.47, 10.59], [1.73, 5.2, 12.21], [0.0, 3.47, 13.95], [-1.79, 1.85, 15.64], [-0.04, 3.71, 17.36], [1.65, 3.7, 19.99], [-0.46, 5.81, 36.07], [-4.06, 4.29, 35.43], [-2.12, 4.15, 34.55], [-1.43, 6.93, 33.45], [-2.92, 3.36, 32.64], [-3.07, 5.29, 31.75], [-0.29, 5.99, 30.7], [-2.23, 6.13, 29.81], [-2.1, 4.18, 28.95], [-1.41, 6.94, 27.91], [-1.27, 4.98, 27.05], [-3.21, 5.12, 26.16], [-0.44, 5.82, 25.1], [-4.03, 4.3, 24.22], [-2.08, 4.17, 23.37], [-1.38, 6.97, 22.32], [-2.9, 3.37, 21.44], [-3.04, 5.3, 20.54], [-2.54, 7.89, 36.07], [-6.14, 6.37, 35.43], [-4.21, 6.23, 34.55], [-3.51, 9.01, 33.45], [-5.0, 5.44, 32.64], [-5.15, 7.37, 31.75], [-2.37, 8.07, 30.7], [-4.31, 8.21, 29.81], [-4.18, 6.26, 28.95], [-3.49, 9.02, 27.91], [-3.35, 7.06, 27.05], [-5.29, 7.2, 26.16], [-2.51, 7.9, 25.1], [-6.11, 6.38, 24.22], [-4.15, 6.26, 23.38], [-3.44, 9.03, 22.32], [-4.93, 5.48, 21.47], [-5.12, 7.38, 20.54], [-4.62, 9.98, 36.07], [-8.23, 8.45, 35.43], [-6.29, 8.31, 34.55], [-5.59, 11.1, 33.45], [-7.08, 7.52, 32.64], [-7.23, 9.45, 31.75], [-4.46, 10.15, 30.7], [-6.39, 10.29, 29.81], [-6.26, 8.34, 28.95], [-5.57, 11.1, 27.91], [-5.43, 9.15, 27.05], [-7.37, 9.28, 26.16], [-4.6, 9.97, 25.1], [-8.19, 8.45, 24.23], [-6.24, 8.33, 23.37], [-5.55, 11.1, 22.35], [-7.05, 7.52, 21.44], [-7.24, 9.42, 20.58], [-6.7, 12.06, 36.07], [0.1, 0.13, 35.43], [-8.37, 10.39, 34.55], [2.73, 2.77, 33.45], [-9.17, 9.6, 32.64], [1.09, 1.13, 31.75], [-6.54, 12.23, 30.7], [1.93, 1.97, 29.81], [-8.34, 10.42, 28.95], [2.76, 2.77, 27.91], [-7.51, 11.23, 27.05], [0.95, 0.96, 26.16], [-6.67, 12.06, 25.12], [0.12, 0.13, 24.24], [-8.32, 10.41, 23.39], [2.77, 2.78, 22.36], [-9.13, 9.6, 21.5], [1.09, 1.1, 20.61], [1.62, 3.73, 36.07], [-1.98, 2.21, 35.43], [-0.04, 2.07, 34.55], [0.65, 4.85, 33.45], [-0.84, 1.28, 32.64], [-0.99, 3.21, 31.75], [1.79, 3.91, 30.7], [-0.15, 4.05, 29.81], [-0.02, 2.1, 28.95], [0.68, 4.85, 27.91], [0.81, 2.9, 27.05], [-1.13, 3.04, 26.16], [1.64, 3.74, 25.12], [-1.96, 2.22, 24.23], [-0.0, 2.09, 23.39], [0.69, 4.87, 22.35], [-0.82, 1.28, 21.5], [-0.99, 3.17, 20.58]], "largest_force_eV_per_A": 0.028}, "notes_on_the_results": {"warnings": ["The joined cell has rearranged, moving an atom of Rh in SmRh by 1.7 Å, and another search could end elsewhere.", "The crystals have begun to react or mix, and the values include that. These atoms have lost at least half of their shortest bonds to their own crystal, and are bonded to the other: 4 Rh of SmRh (from Sm to C)."]}, "run_times": ["structure search with the learned potential PET-MAD and D3 (138 atoms): 213 s on 16 vCPUs (AMD EPYC).", "r²SCAN+rVV10 relaxation of a slab in our DFT code, 5 runs (48 to 138 atoms): 73 to 1,069 s each on 16 vCPUs (AMD EPYC).", "r²SCAN+rVV10 single point of a slab in our DFT code, 5 runs (48 to 138 atoms): 22 to 496 s each on 16 vCPUs (AMD EPYC)."]}